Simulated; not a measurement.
{"formula": "SiC", "space_group": "R3m", "property": "a calculation that gave no result", "of": {"calculation": "a switching path"}, "method": {"name": "a switching path, for the crystal as relaxed in r²SCAN", "program": "The DFT code for the ground state"}, "notes": ["The remaining notes are on the crystal's structure and ground state.", "The gap in r²SCAN is typically 20 to 30% too narrow, by our tests."], "structure": {"cell": {"a": 3.078, "c": 128.413}, "sites": [["Si", "3a", 0, 0, 0], ["Si", "3a", 0, 0, 0.0392], ["Si", "3a", 0, 0, 0.0785], ["Si", "3a", 0, 0, 0.1569], ["Si", "3a", 0, 0, 0.1961], ["Si", "3a", 0, 0, 0.2745], ["Si", "3a", 0, 0, 0.3137], ["Si", "3a", 0, 0, 0.3922], ["Si", "3a", 0, 0, 0.451], ["Si", "3a", 0, 0, 0.5098], ["Si", "3a", 0, 0, 0.5686], ["Si", "3a", 0, 0, 0.6275], ["Si", "3a", 0, 0, 0.6863], ["Si", "3a", 0, 0, 0.7647], ["Si", "3a", 0, 0, 0.804], ["Si", "3a", 0, 0, 0.8824], ["Si", "3a", 0, 0, 0.9216], ["C", "3a", 0, 0, 0.0147], ["C", "3a", 0, 0, 0.0539], ["C", "3a", 0, 0, 0.0932], ["C", "3a", 0, 0, 0.1716], ["C", "3a", 0, 0, 0.2108], ["C", "3a", 0, 0, 0.2892], ["C", "3a", 0, 0, 0.3285], ["C", "3a", 0, 0, 0.4069], ["C", "3a", 0, 0, 0.4658], ["C", "3a", 0, 0, 0.5246], ["C", "3a", 0, 0, 0.5834], ["C", "3a", 0, 0, 0.6422], ["C", "3a", 0, 0, 0.701], ["C", "3a", 0, 0, 0.7794], ["C", "3a", 0, 0, 0.8187], ["C", "3a", 0, 0, 0.8971], ["C", "3a", 0, 0, 0.9363]], "relaxed_in": "r²SCAN", "starting_structure": "a calculated one from the Materials Project"}, "ground_state": {"method": "r²SCAN", "program": "dft", "energy_above_hull_meV_per_atom": 0, "magnetic_order": "none"}, "notes_on_the_results": {"notes": ["The polarisation would be the change from a reference, a non-polar structure halfway to the reversed crystal, and each near one that DFT was given couldn't be relaxed, or changed too far as it relaxed. The search went on to far references, which take a large shear, or a shift of over 1.2 Å for some atom or 0.56 Å as a root mean square. A far one, in space group P-1, lies 205 meV per atom above the crystal. It gives no polarisation, since it has no gap, or one under 0.15 eV, in r²SCAN (whose gaps are usually too narrow). A far one, in space group P-1, lies 206 meV per atom above the crystal. It gives no polarisation, since it has no gap, or one under 0.15 eV, in r²SCAN (whose gaps are usually too narrow). Of six far references that were found, DFT was given only the two that a learned potential, PET-OMat, chose after relaxing each itself. No value here is the potential's."]}, "run_times": {"this_calculation": ["r²SCAN relaxation, 12 runs (34 atoms): from 29 s (100 k-points, 3 steps) to 2.2 min (64 k-points, 22 steps) on 16 vCPUs (Intel Xeon), summing to 11 min.", "r²SCAN single point, 6 runs (34 atoms): from 27 s (144 k-points) to 48 s (256 k-points) on 16 vCPUs (Intel Xeon), summing to 3.8 min.", "The learned potential PET-OMat, screening of polarisation-switching paths (34 atoms, 6 paths): 59 s on 4 vCPUs (AMD EPYC).", "r²SCAN single point with band energies, 7 runs (34 atoms, 100 k-points): from 22 s (bands at 15 k-points) to 81 s (bands at 195 k-points) on 16 vCPUs (Intel Xeon), summing to 4.1 min.", "r²SCAN single point with Berry-phase polarisation, 8 runs (34 atoms, 8×8×8 k-mesh): 58 s to 2.9 min each on 16 vCPUs, summing to 17 min.", "r²SCAN single point with Berry-phase polarisation, stopped by an error, 4 runs (34 atoms, 8×8×8 k-mesh): 4.0 to 5.3 min each on 16 vCPUs (Intel Xeon), summing to 19 min.", "Together these used 15 vCPU-hours."]}}